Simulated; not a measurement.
{"formula": "YPS", "space_group": "Pnma", "property": "point defect", "of": {"defect": "P vacancy"}, "method": {"name": "DD-RSH-CAM supercell at one k-point, with the atoms held where r²SCAN left them after a search in PBEsol, and corrected for its size", "program": "VASP 6.6.1, with our DFT code for the band gap and the permittivities, and pydefect 0.10.1 for the correction"}, "notes": ["Those differ slightly, which adds to the error of any difference between the runs, and can by itself fail a check.", "Charges from +3 to −1 were calculated, in a supercell of 96 atoms whose images lie 10.8 Å apart. There, at one mean-value k-point, away from Γ, VASP relaxed 16 defect structures with PBEsol, and then, with r²SCAN, the best at each charge that the defect held. A relaxation stops, often at its first step in the second functional, once it is predicted to gain under 4 meV more in the first or 8 meV in the second, and that gain is counted. One that runs out of steps may have up to 50 meV left. The size correction (after Kumagai and Oba) uses a static permittivity of 15.5 to 19.5 by axis, from our DFT code's perturbation theory with r²SCAN. That functional gives this crystal a direct gap of only 0.55 eV, so the permittivity is a rough one, from a coarse k-mesh that avoids the points of high symmetry.", "Only the nearest neighbours are listed, so longer bonds may be left out."], "caution": "Some of these results are doubtful; see the notes after them.", "structure": {"cell": {"a": 5.378, "b": 5.335, "c": 16.744}, "sites": [["Y", "4c", 0.0124, 0.25, 0.147], ["Y", "4c", 0.4855, 0.25, 0.8619], ["P", "8d", 0.2043, 0.5386, 0.9972], ["S", "4c", 0.0089, 0.25, 0.3162], ["S", "4c", 0.4867, 0.25, 0.6888]], "relaxed_in": "r²SCAN", "starting_structure": "a calculated one from the Materials Project"}, "values": {"host_band_gap_eV": 0.87, "stable_charges": [1, 0, -1], "transition_levels": [{"charges": "+1/0", "above_valence_band_eV": 0.36, "below_conduction_band_eV": 0.5}, {"charges": "0/-1", "above_valence_band_eV": 0.45, "below_conduction_band_eV": 0.42}]}, "ground_state": {"method": "r²SCAN", "program": "our DFT code", "energy_above_hull_meV_per_atom": 0, "magnetic_order": "none"}, "notes_on_the_results": {"notes": ["VASP then ran DD-RSH-CAM on five of the defect's structures and on the perfect cell, with the atoms held. Those are the states that were stable in r²SCAN or might become so, and the hybrid hasn't tested any other charge. The valence-band top is the perfect cell's highest level, moved by r²SCAN's step from its k-point to the true top, and the gap of 0.9 eV is DD-RSH-CAM's by our DFT code. DD-RSH-CAM's share of exact exchange falls from 100% at short range to 9% at long range, which is the inverse of the crystal's electronic permittivity, and is half way between at 0.4 Å.", "As the Fermi level rises through the gap, the defect's charge goes from +1 to 0, then −1. (+1/0) lies 0.36 eV above the valence-band top and 0.50 eV below the conduction-band bottom. (0/−1) lies 0.45 eV above the valence-band top and 0.42 eV below the conduction-band bottom.", "Counting from the valence-band top, the study from r²SCAN's energies, in HSE06's gap of 0.9 eV, has (+1/0) at 0.32 eV; (0/−1) at 0.45 eV. That puts (+1/0) 0.58 eV and (0/−1) 0.45 eV below HSE06's conduction-band bottom.", "At a charge of +1, one P atom nearby moves 1.1 Å, to lie between two empty sites, and then has 2 P at 2.30 to 2.33 Å and 1 Y at 2.72 Å. At a charge of 0, with one unpaired electron and 56% of the atoms' spin on two P, its 2 nearest P (at first 2.25 Å away) move about 0.05 Å outwards. At a charge of −1, its 2 nearest P (at first 2.25 Å away) move about 0.1 Å outwards.", "The charge 0 is stable by only 0.05 eV, which is within this method's error, so it may not be stable at all.", "The remaining notes are on the crystal's structure and ground state.", "At its size, the gap in r²SCAN is typically 20 to 40% too narrow, by our tests, and can be under half the real one."], "on_the_method": {"known_error": "This sort of defect wasn't checked systematically, but donors' levels deeper than 0.1 eV were 0.4 eV from measured ones on average, and anion vacancies' 0.2 eV."}}, "run_times": {"this_property": ["Our DFT code, r²SCAN DFPT permittivity and Born charges with their ground state (24 atoms, 100 k-points, 243-point k-mesh for the density and further k-points of its own for the field's response): 5.3 min on 16 vCPUs (AMD EPYC).", "Our DFT code, RPA@r²SCAN dielectric matrix at one q-point with its ground state (24 atoms, 2 k-points, 2,004 empty bands, 150 eV screening cutoff): 63 s on 16 vCPUs (AMD EPYC).", "Our DFT code, DD-RSH-CAM single point (24 atoms, 36 k-points): 2.5 min on 32 vCPUs (AMD EPYC).", "Our DFT code, DD-RSH-CAM's screened stand-in single point with band energies (24 atoms, 36 k-points, bands at 3 k-points): 3.7 min on 32 vCPUs (Intel Xeon).", "Our DFT code, r²SCAN single point (24 atoms, 18 k-points): 8 s on 4 vCPUs (AMD EPYC 9R45).", "Our DFT code, HSE06 single point with band energies (24 atoms, 36 k-points, bands at 3 k-points): 4.9 min on 32 vCPUs (Intel Xeon).", "Our DFT code, r²SCAN single point with band energies (24 atoms, 36 k-points, bands at 4 k-points): 21 s on 4 vCPUs (Intel Xeon).", "Our DFT code, r²SCAN DFPT permittivity and Born charges with their ground state (24 atoms, 18 k-points): 3.3 min on 16 vCPUs (Intel Xeon).", "Our DFT code, r²SCAN DFPT Γ-point phonons with their ground state (24 atoms, 18 k-points): 28 min on 16 vCPUs (Intel Xeon).", "pydefect, finite-size charge corrections, 43 runs: 2 to 4 s each on 4 vCPUs, summing to 2.0 min.", "Its runs, timed or not, include those on the perfect crystal, and the semilocal search for the defect's structures."]}}